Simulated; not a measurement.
{"formula": "SrHgNpBr6", "space_group": "P312", "property": "Bader charges", "method": {"name": "r²SCAN+rVV10, with Bader's analysis of the density", "program": "our DFT code", "known_error": "In our tests on over 100 crystals, our DFT code's and VASP's mean charges of an element differed by 0.01 e in the median, and by about 0.3 e at most, in perchlorates, where our DFT code's match a calculation with all the electrons."}, "notes": ["A Bader charge is not an oxidation state: in a salt it's usually smaller, and in an alloy it also counts how the atoms share the space.", "Our own script averages the atoms' charges, and gives any maximum of the density on a bond between two like atoms of a non-metal or metalloid to those atoms.", "The values leave out spin–orbit coupling.", "The remaining notes are on the crystal's structure and ground state.", "A partly filled 5f shell has several states in r²SCAN, and a calculation can end in one that is up to 0.1 eV per atom above the lowest, with another gap and another ranking of the magnetic orders.", "The ground state's moments on neptunium are the spins alone, without the orbital moments that spin–orbit coupling brings. The real moments on neptunium, and their order, may be quite different, or they may vanish.", "r²SCAN puts the filled 5f levels of neptunium too high and the empty ones too low, so the real gap may be much wider than r²SCAN's, as it was by 1.5 to 2 eV in our tests of three dioxides.", "r²SCAN+rVV10 can choose the wrong magnetic order, or give one to a crystal that really has none."], "caution": "The crystal's structure or ground state is in some doubt; see the notes after the results.", "values": {"mean_charges_e": {"Sr": 1.59, "Hg": 0.07, "Np": 2.12, "Br": -0.63}, "mean_basin_volumes_Å3": {"Sr": 20.0, "Hg": 41.7, "Np": 19.8, "Br": 42.6}}, "structure": {"cell": {"a": 7.676, "c": 6.952}, "sites": [["Sr", "1a", 0, 0, 0], ["Hg", "1d", "1/3", "2/3", 0.5], ["Np", "1e", "2/3", "1/3", 0], ["Br", "6l", 0.3597, 0.055, 0.7658]], "relaxed_in": "r²SCAN+rVV10", "starting_structure": "a calculated one from the Alexandria database"}, "ground_state": {"method": "r²SCAN+rVV10", "program": "our DFT code", "energy_above_hull_meV_per_atom": 167, "magnetic_order": "ferromagnetic", "kind_of_order_is_decided_in_this_method": false}, "notes_on_the_results": {"notes": ["The basins leave out 5% of the cell, where the density is under 0.001 electrons per bohr³.", "The remaining notes are on the crystal's structure and ground state.", "The crystal's relaxation moved far from the starting structure.", "The crystal's strongest bonds, judged by their lengths, formed layers before its relaxation, and now form a three-dimensional network.", "The magnetic order is undecided, since the lowest states are too close to rank with confidence.", "The gap depends on the order: in r²SCAN+rVV10 and on the same k-points, another state, with opposed spins and no net moment, has a gap that is 0.07 eV wider."]}, "run_times": {"this_property": ["Our DFT code, r²SCAN+rVV10 single point with Bader charges (9 atoms, 150 k-points, spin-polarised): 59 s on 16 vCPUs (Intel Xeon)."]}}